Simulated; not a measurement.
{"formula": "MgCo4B4", "space_group": "P4_2/nmc", "property": "plasma frequency and Fermi velocity", "method": {"name": "r²SCAN", "program": "The DFT code and BoltzTraP2 26.3.1", "known_error": "In our tests on 28 metals, its plasma frequencies missed the measured ones by 13% in the median and were mostly too high, most of all in the magnets Fe and FeSn, at 1.7 and 2.6 times the measured."}, "notes": ["BoltzTraP2 interpolated the bands from 308 irreducible k-points. The sums over the Fermi surface are at 300 K, without spin–orbit coupling. The plasma frequency is Drude's, unscreened. All electrons are taken to have one mean free path λ, which isn't calculated. Correlations that make electrons heavier are left out.", "The remaining notes are on the crystal's structure and ground state.", "r²SCAN puts the magnetic metals Cr, Fe and Co too low in energy beside many of their compounds, so one that has been made can seem unstable, most of all where that element is among its competing phases."], "structure": {"origin_choice": 2, "cell": {"a": 4.931, "c": 6.65}, "sites": [["Mg", "2a", 0.75, 0.25, 0.75], ["Co", "8g", 0.25, 0.5054, 0.6069], ["B", "8g", 0.25, 0.0714, 0.9044]], "relaxed_in": "r²SCAN", "starting_structure": "a calculated one from the Alexandria database"}, "values": {"plasma_frequency_eV": 3.18, "rms_fermi_velocity_1e5_m_per_s": 3.16, "resistivity_times_mean_free_path_1e-16_ohm_m2": 16.1}, "ground_state": {"method": "r²SCAN", "program": "dft", "energy_above_hull_meV_per_atom": 48, "magnetic_order": "none"}, "notes_on_the_results": {"notes": ["On their own k-mesh, these sums have 0.35 states per eV and atom at the Fermi level.", "The resistivity times λ is 16.2 × 10⁻¹⁶ Ω m² in the ab plane and 16.0 along c, with a harmonic mean of 16.1."]}, "run_times": {"this_property": ["r²SCAN single point with band energies, 5 runs (18 atoms, 256 k-points): from 10 s (bands at 60 k-points) to 20 s (bands at 320 k-points) on 16 vCPUs (AMD EPYC), summing to 72 s.", "BoltzTraP2, band interpolation and Boltzmann transport, 3 runs (18 atoms, 5 bands): from 3 s (60 irreducible k-points) to 4 s (308 irreducible k-points) on 4 vCPUs (Intel Xeon), summing to 11 s.", "Together these used 20 vCPU-minutes."]}}